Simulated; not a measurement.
{"formula": "Ga8SbAs7", "space_group": "F-43m", "property": "point defect", "of": {"defect": "Sb vacancy"}, "method": {"name": "r²SCAN supercell at one k-point, searched from several starting structures in PBEsol, corrected for its size, and set against HSE06's band edges, with the energies of the states that are stable or nearly so from a larger supercell of 128 atoms", "program": "VASP 6.6.1, with our DFT code for the band edges and the permittivity, and pydefect 0.10.1 for the correction", "known_error": "Seven anion vacancies' levels were 0.6 eV from measured ones on average; formation energies were 0.5 eV off for Schottky and Frenkel pairs, nearly all in halides, and a like calculation of neutral oxygen vacancies was 0.8 eV off; those tests had no larger supercell."}, "notes": ["The remaining notes are on the crystal's structure and ground state.", "With spin–orbit coupling a gap in r²SCAN is usually too narrow, so it needn't be nearer the real one than the gap without."], "caution": "Some of these results are doubtful; see the notes after them.", "structure": {"cell": {"a": 11.455}, "sites": [["Ga", "16e", 0.1295, 0.1295, 0.1295], ["Ga", "16e", 0.6247, 0.6247, 0.6247], ["Sb", "4a", 0, 0, 0], ["As", "4b", 0.5, 0.5, 0.5], ["As", "24g", 0.0001, 0.25, 0.25]], "relaxed_in": "r²SCAN", "starting_structure": "an ordered model of a disordered alloy, made by putting other elements into a structure from the Materials Project or the Crystallography Open Database and relaxing it with the learned potential PET-OMat"}, "values": {"host_band_gap_eV": 0.91, "stable_charges": null, "transition_levels": [{"charges": "+1/0", "above_valence_band_eV": null, "below_conduction_band_eV": null}], "formation_energy_with_fermi_level_at_valence_band_top_eV": {"+3": 2.21, "+2": 2.15, "+1": 1.85, "0": 2.75}, "formation_energy_with_fermi_level_in_mid_gap_eV": 2.3, "growth_for_these_energies": {"favours_the_defect": "most", "chemical_potentials_from_elements_at_0_K_eV": {"Sb": -0.47}, "in_equilibrium_with": ["the phases into which the crystal would decompose, in its place", "elemental Ga", "solid GaAs from the Materials Project"]}, "opposite_growth": {"chemical_potentials_from_elements_at_0_K_eV": {"Sb": 0.0}, "in_equilibrium_with": ["the phases into which the crystal would decompose, in its place", "elemental Sb"], "adds_to_formation_energy_eV": 0.47}}, "ground_state": {"method": "r²SCAN", "program": "our DFT code", "energy_above_hull_meV_per_atom": 18, "magnetic_order": "none"}, "notes_on_the_results": {"notes": ["Charges from +3 to +1 were calculated, in a supercell of 64 atoms whose images lie 11.5 Å apart. There, at one mean-value k-point, away from Γ, VASP relaxed seven defect structures with PBEsol, and then, with r²SCAN, the best at each charge that the defect held. A relaxation stops, often at its first step in the second functional, once it is predicted to gain under 4 meV more in the first or 8 meV in the second, and that gain is counted. One that runs out of steps may have up to 50 meV left. The size correction (after Kumagai and Oba) uses a static permittivity of 13.2, from our DFT code's perturbation theory with r²SCAN. That functional gives this crystal a direct gap of only 0.55 eV, so the permittivity is a rough one, from a coarse k-mesh that avoids the points of high symmetry.", "Aligned by the mean electrostatic potential, HSE06's valence-band top lies 0.16 eV below r²SCAN's, and its conduction-band bottom 0.23 eV above r²SCAN's, whose gap is 0.53 eV with the supercell's settings. These values leave out spin–orbit coupling, which narrows the ground state's gap by 0.14 eV. Unless it is said below, a deep level stays put while those edges move, so its depth changes by that edge's shift.", "With r²SCAN, VASP also relaxed the states that are stable or nearly so in a larger supercell, of 128 atoms whose images lie 16.2 Å apart, and corrected them likewise. That changed their energies by +0.07 eV at +3 and +0.16 eV at +1. The results include those changes, while the structures and any other state's energy are the first cell's. Counting from the valence-band top, the first cell alone gave (+1/0) shallow, under 0.01 eV from the conduction-band bottom by a hydrogen-like model. Not all of that is settled. A still larger cell might move the formation energy by up to as much again, either way.", "The level (+1/0) is shallow: no supercell had that charge, and a hydrogen-like model with a calculated band mass of 0.07 free-electron masses binds it by under 0.01 eV.", "At a charge of +1, its 4 nearest Ga (at first 2.57 Å away) move by up to 0.3 Å outwards and 0.4 Å inwards.", "At a charge of +3 it or the atoms near it can rearrange, but the best such structure that was found misses being stable by 0.36 eV where it comes nearest: its 4 nearest Ga (at first 2.57 Å away) move about 0.35 Å outwards.", "These energies put the crystal 18 meV per atom above its competing phases of other formulas, which is within the functional's error, so it is taken as level with them, which narrows the chemical potentials' range or fixes them.", "No run was made at a charge of 0, so a deeper state there isn't ruled out. No run was made at a negative charge, since the search stops where PBEsol shows no level of the defect's own for more electrons, so such a state isn't ruled out.", "A separate search, for the crystal's doping limits, found this defect lower in the first supercell, with a formation energy at the valence-band top of 2.93 eV at a charge of −1, 3.86 eV at −2 and 4.66 eV at −3. So which charges are stable isn't settled, nor is any level or energy that this undercuts.", "These numbers aren't settled, and are only for information. The charges that came out stable are +1 and 0. Counted from the valence-band top, the runs put the level (+1/0) at 0.91 eV.", "At a charge of +2, where it isn't stable, the last carriers may be the band's own, which only so small a cell holds near the defect.", "The remaining notes are on the crystal's structure and ground state.", "Without spin–orbit coupling, a narrow gap in r²SCAN of a compound of Sb, Te, Hg or Tl can be too wide as well as too narrow."]}, "run_times": {"this_property": ["Our DFT code, r²SCAN single point (16 atoms, 3×3×3 k-mesh): 9 s on 4 vCPUs (Intel Xeon Platinum 8488C).", "Our DFT code, HSE06 single point (16 atoms, 4×4×4 k-mesh): 40 s on 16 vCPUs (AMD EPYC).", "Our DFT code, r²SCAN single point with band energies (16 atoms, 4×4×4 k-mesh, bands at 4 k-points): 15 s on 4 vCPUs (Intel Xeon 6975P-C).", "Our DFT code, r²SCAN DFPT permittivity and Born charges with their ground state (16 atoms, 3×3×3 k-mesh): 7.4 min on 4 vCPUs (Intel Xeon Platinum 8175M).", "Our DFT code, r²SCAN DFPT Γ-point phonons with their ground state (16 atoms, 3×3×3 k-mesh): 15 min on 16 vCPUs (AMD EPYC).", "pydefect, finite-size charge corrections, 12 runs: 2 to 4 s each on 4 vCPUs (AMD EPYC), summing to 37 s.", "Its runs, timed or not, include those on the perfect crystal, and any on an element, but not those behind its hull of competing phases."]}}